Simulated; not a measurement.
{"subject": "ZnO with Sc on 2.78% of the Zn sites (1.2×10²¹ cm⁻³)", "series": ["Dopants on 2.78% of the Zn sites of ZnO (1.2×10²¹ cm⁻³)", "Sc on Zn in ZnO"], "host": {"name": "ZnO", "space_group": "P6_3mc", "conventional_vectors_ang": {"a": [3.235, 0.0, 0.0], "b": [-1.618, 2.802, 0.0], "c": [0.0, 0.0, 5.212]}, "about": "Its lattice was relaxed beforehand in our DFT code, with r²SCAN.", "conduction_edge_at": "Γ", "valence_edge_at": "Γ"}, "cell": {"about": "One neutral dopant in a periodic cell with the undoped lattice, so the dopants form an ordered array, all of them substitutional, with no pairs, clusters or compensating defects. It doesn't show whether so much can be dissolved, or how much of it would be active in a real sample. In particular, one neutral dopant can't form a negative DX centre by taking another's electron.", "formula": "Zn35O36Sc", "nearest_dopants_apart_ang": 9.7, "vectors_ang": [[9.706, 0.0, 0.0], [4.853, 8.406, 0.0], [0.0, 0.0, 10.423]]}, "structure": {"method": "r²SCAN in VASP 6.6.1 (our patched build), on a k-mesh of 3×3×3, through Γ, with our own optimiser. PBEsol first relaxed 6 starts with no symmetry in a cell of 72 atoms: the dopant on its site, with its neighbours moved out or in, with a bond broken in either of two ways, and shaken. r²SCAN then relaxed the lowest few there, each with the symmetry that it nearly had, and the best once more with no symmetry and a bond stretched. A form with less symmetry is taken only if it's lower by about 0.03 eV. In r²SCAN, a dopant whose valence differs from the replaced atom's began with a moment, and unless one is given lost it, or was lower without it. A hybrid's own relaxation, which wasn't run, might trap a carrier that this leaves free.", "site": "Zn site, beside 4 O", "point_group": "3m", "keeps_the_site's_symmetry": true, "dopant's_move_ang": 0.04, "bonds_ang": ["O 1.989", "O 1.989", "O 1.989", "O 2.001"], "the_replaced_atom's_bonds_ang": ["O 1.971", "O 1.971", "O 1.971", "O 1.978"], "atoms_near_the_dopant_ang": ["Sc 0.000 0.000 0.000", "O 0.000 1.898 -0.596", "O 1.644 -0.949 -0.596", "O -1.644 -0.949 -0.596", "O 0.000 0.000 2.001", "O 0.000 0.000 -3.112", "Zn -1.656 -0.956 -2.618", "Zn 0.000 1.913 -2.618", "Zn 1.656 -0.956 -2.618", "Zn 1.648 2.839 0.044", "Zn -1.634 -2.847 0.044", "Zn 3.282 0.008 0.044", "Zn 1.634 -2.847 0.044", "Zn -3.283 0.008 0.044", "Zn -1.649 2.839 0.044", "Zn -1.641 -0.948 2.690", "Zn 0.000 1.895 2.690", "Zn 1.641 -0.948 2.690", "O 3.228 1.864 -0.595", "O 0.000 -3.728 -0.595", "O -3.228 1.864 -0.595", "O 1.611 2.795 2.012", "O -1.615 -2.793 2.012", "O 3.226 -0.002 2.012", "O 1.615 -2.793 2.012", "O -3.226 -0.002 2.012", "O -1.611 2.795 2.012"]}, "lattice_strain": {"method": "r²SCAN in VASP 6.6.1 (our patched build): the doped cell's stress, less the undoped cell's and corrected for the plane waves' cutoff and the forces left on its atoms, over the host's stiffness. This is the strain that would free the cell, to first order, averaged over the dopant's orientations. It includes the free carriers' own effect. The bands below are at the undoped lattice, and the gap's further change is the undoped host's under this strain, in r²SCAN.", "known_error": "Against measured lattices, for 17 dopants in Si, Ge, diamond, GaAs, GaSb and two oxides, the median error in the strain over the dopants' density was 0.25 Å³, or 9%, with every sign right, which passed our check. In those oxides, Nb's in SrTiO₃ was 1% too large, and Sn's in In₂O₃ 37% too small. It has no layered host.", "mean_linear_strain_percent": 0.303, "by_axis_percent": {"across c": 0.338, "along c": 0.233}, "linear_strain_over_the_dopants'_density_ang3": 2.57, "gap's_further_change_eV": -0.012}, "bands": {"method": "Each method is a self-consistent run in VASP 6.6.1 (our patched build) on the structure above, with a Gaussian smearing of 0.08 eV and no spin–orbit coupling. Our own script unfolds its orbitals by projecting them on the host's Bloch states. A doped cell's band edge is where most of the weight of the host's edge state has gone, so the dopant's own states may lie in the gap beyond it. Where the dopant splits degenerate states, an edge or valley is the mean of those that fold onto one k-point of the cell. Changes are from the same cell with no dopant, and an edge's own shift is against the mean potential at the cores of the host's atoms beyond the dopant's neighbours. A share on an atom is that of the weight within all the atoms' spheres. Carriers count as free where over half of their orbital (or 35%, if that gives a whole number of them) lies on the host's few states nearest the edge, or nearly all on its nearest dozen, and the edge itself holds some. Two filled orbitals that share one such state evenly count as one. The plane waves reach 430 eV, with the PAW files O_GW, Sc_sv and Zn_GW. The undoped host's Fermi surface for that many carriers comes from fine k-meshes of its primitive cell, in the same method, at 0 K, and gives the rigid bands' values. The unfolded band's shift and slope at one pair of k-points then give the values with the dopant, and those with the same carriers in a uniform background in its place. Those points lie away from the array's Bragg planes, on HSE06's surface for the nearest of 0.5, 1, 2 or 3 carriers in the cell. An ordered array also slows an orbital just by mixing in the host's states that it folds nearby, as a random alloy wouldn't. So the slope is divided by that which the same mixture of up to 14 of the nearest would have in the rigid bands. The Fermi level and the edges keep the array's repulsion between those states, except among nearly level ones, whose mean is taken. The optical mass is ne²/ε₀ωp², with ωp unscreened, so a measured plasma edge lies lower by about √ε∞. It has no enhancement by phonons. None of these functionals has the carriers' dynamical screening, which narrows a real doped crystal's gap, and only the hybrid has part of their exchange. The absorption edge is the lowest vertical transition that the carriers don't block, whether or not it's allowed, with no excitons or band tails. The band that holds no carriers is taken to shift as its edge does. The array folds host states near the conduction edge onto each other, and the dopant's self-consistent potential mixes them. The scattering potential is the root-mean-square matrix element between those that first become nearly level, about 1.05 eV from the edge and 0.60 Å⁻¹ apart, times the cell's volume. Where a second band is nearly level at the same wavevector, the mean includes the element with it too, which may be zero by symmetry. In the Born approximation the rate of scattering between them goes as its square. It isn't a mobility, and says nothing of scattering between other states. It's left out where the dopant mixes them strongly with further levels.", "known_error": "The masses missed our check against measured plasma energies: for 10 pairs of host and dopant, HSE06's median error was 32%, and the meta-GGAs' 19 to 34%. In HSE06, Mo in In₂O₃ got no mass, and counts as a miss. P in Ge was within 1%, Sn in In₂O₃ about 10% too light, C in GaAs 45% too heavy, and Nb in SrTiO₃ 65% too light. Two labs' masses for Al in ZnO themselves differ by a factor of 1.8. The rise of the absorption edge, or of the Fermi level over the valence edge, missed our check: for 10 donors in oxides and GaN, HSE06's was always above the measured one, by a median of 0.24 eV, or 82%, and the meta-GGAs' by 0.23 to 0.29 eV. It had the right order in 39 of the 41 pairs of one lab's samples that differ by over 0.05 eV. The gap's narrowing by carriers missed our check: for Si in β-Ga₂O₃ and Zn in GaAs, HSE06 gave only about 12% of that inferred from measurements, and the meta-GGAs about 5%. In our tests on F in ZnO and Al in Si, a cutoff of 620 eV with finer grids moved the meta-GGAs' change of gap, Fermi level and mass by at most 1%. For Al in 54 atoms of Si, a finer k-mesh moved HSE06's by 3%, 1% and under 1%. The array's shape matters. For 147 dopants in two shapes of cell, scaled to one concentration, r²SCAN's change of gap differed by a median of 0.012 eV (28% of it), and for one in ten by over 0.04 eV, or more than its own size. Between two shapes of cell, for 120 donors and acceptors in r²SCAN, the dopant's effect on the Fermi level differed by a median of 0.006 eV (2% of its depth), and for one in ten by over 0.04 eV (9%). Its effect on the mass differed by under 4% of the mass for nine in ten.", "HSE06, a screened hybrid": {"k_mesh": "2×2×2, shifted off Γ", "spin": "It was run without spin.", "outcome": "Each dopant gives 1 free electron to the host's conduction band, or 1.2×10²¹ cm⁻³.", "undoped_gap_eV": 2.514, "gap_change_eV": -0.071, "conduction_edge": {"shift_eV": -0.104, "weight_kept_percent": 99, "on_the_dopant_percent": 1.1}, "valence_edge": {"shift_eV": -0.032, "weight_kept_percent": 90, "on_the_dopant_percent": 0.1}, "free_electrons": {"with_the_dopant": {"fermi_level_above_the_conduction_edge_eV": 1.185, "fermi_level_above_the_valence_edge_eV": 3.628, "absorption_edge's_rise_eV": 1.255, "optical_mass_in_electron_masses": 0.441, "unscreened_plasma_energy_eV": 1.92}, "undoped_in_a_uniform_background": {"gap_change_eV": -0.136, "fermi_level_above_the_conduction_edge_eV": 1.214, "absorption_edge's_rise_eV": 1.219, "optical_mass_in_electron_masses": 0.437, "unscreened_plasma_energy_eV": 1.93}, "undoped_with_rigid_bands": {"fermi_level_above_the_conduction_edge_eV": 1.175, "absorption_edge's_rise_eV": 1.316, "optical_mass_in_electron_masses": 0.447, "optical_mass_by_axis": {"across c": 0.453, "along c": 0.435}, "unscreened_plasma_energy_eV": 1.9, "states_at_the_fermi_level_per_eV_cm3": 1.9e+21}}, "band_at_the_fermi_surface": {"slope_over_the_undoped_band's": 1.01, "with_only_the_seven_nearest_put_down_to_the_array": 1.01, "with_the_array's_own_slowing": 1.01, "weight_kept_percent": 99, "on_the_dopant_percent": 1.0, "mostly_in_its_shell": "s", "on_the_replaced_atom_when_undoped_percent": 1.3}, "scattering_potential_for_electrons_eV_ang3": 18.0}, "r²SCAN, a meta-GGA": {"k_mesh": "4×4×4, shifted off Γ", "spin": "It was run without spin.", "outcome": "Each dopant gives 1 free electron to the host's conduction band, or 1.2×10²¹ cm⁻³.", "undoped_gap_eV": 1.232, "gap_change_eV": 0.043, "conduction_edge": {"shift_eV": 0.016, "weight_kept_percent": 99, "on_the_dopant_percent": 1.1}, "valence_edge": {"shift_eV": -0.027, "weight_kept_percent": 89, "on_the_dopant_percent": 0.2}, "free_electrons": {"with_the_dopant": {"fermi_level_above_the_conduction_edge_eV": 1.186, "fermi_level_above_the_valence_edge_eV": 2.462, "absorption_edge's_rise_eV": 1.364, "optical_mass_in_electron_masses": 0.473, "unscreened_plasma_energy_eV": 1.85}, "undoped_in_a_uniform_background": {"gap_change_eV": -0.025, "fermi_level_above_the_conduction_edge_eV": 1.222, "absorption_edge's_rise_eV": 1.332, "optical_mass_in_electron_masses": 0.469, "unscreened_plasma_energy_eV": 1.86}, "undoped_with_rigid_bands": {"fermi_level_above_the_conduction_edge_eV": 1.216, "absorption_edge's_rise_eV": 1.35, "optical_mass_in_electron_masses": 0.47, "optical_mass_by_axis": {"across c": 0.477, "along c": 0.457}, "unscreened_plasma_energy_eV": 1.86, "states_at_the_fermi_level_per_eV_cm3": 2e+21}, "rigid_bands'_change_with_spin_orbit_coupling": {"fermi_level's_depth_eV": 0.001, "optical_mass_percent": 0}}, "band_at_the_fermi_surface": {"slope_over_the_undoped_band's": 0.99, "with_only_the_seven_nearest_put_down_to_the_array": 0.99, "with_the_array's_own_slowing": 0.99, "weight_kept_percent": 98, "on_the_dopant_percent": 1.0, "mostly_in_its_shell": "s", "on_the_replaced_atom_when_undoped_percent": 1.2}, "scattering_potential_for_electrons_eV_ang3": 21.0}, "TASK, a meta-GGA made for band gaps": {"k_mesh": "4×4×4, shifted off Γ", "spin": "It was run without spin.", "outcome": "Each dopant gives 1 free electron to the host's conduction band, or 1.2×10²¹ cm⁻³.", "undoped_gap_eV": 2.069, "gap_change_eV": 0.007, "conduction_edge": {"shift_eV": -0.015, "weight_kept_percent": 99, "on_the_dopant_percent": 0.9}, "valence_edge": {"shift_eV": -0.023, "weight_kept_percent": 89, "on_the_dopant_percent": 0.1}, "free_electrons": {"with_the_dopant": {"fermi_level_above_the_conduction_edge_eV": 1.116, "fermi_level_above_the_valence_edge_eV": 3.192, "absorption_edge's_rise_eV": 1.262, "optical_mass_in_electron_masses": 0.463, "unscreened_plasma_energy_eV": 1.87}, "undoped_in_a_uniform_background": {"gap_change_eV": -0.068, "fermi_level_above_the_conduction_edge_eV": 1.15, "absorption_edge's_rise_eV": 1.22, "optical_mass_in_electron_masses": 0.458, "unscreened_plasma_energy_eV": 1.88}, "undoped_with_rigid_bands": {"fermi_level_above_the_conduction_edge_eV": 1.139, "absorption_edge's_rise_eV": 1.277, "optical_mass_in_electron_masses": 0.46, "optical_mass_by_axis": {"across c": 0.467, "along c": 0.446}, "unscreened_plasma_energy_eV": 1.88, "states_at_the_fermi_level_per_eV_cm3": 2e+21}}, "band_at_the_fermi_surface": {"slope_over_the_undoped_band's": 0.99, "with_only_the_seven_nearest_put_down_to_the_array": 0.99, "with_the_array's_own_slowing": 0.99, "weight_kept_percent": 98, "on_the_dopant_percent": 1.0, "mostly_in_its_shell": "d", "on_the_replaced_atom_when_undoped_percent": 1.2}, "scattering_potential_for_electrons_eV_ang3": 27.0}, "LAK, a meta-GGA made for gaps and bonding": {"k_mesh": "4×4×4, shifted off Γ", "spin": "It was run without spin.", "outcome": "Each dopant gives 1 free electron to the host's conduction band, or 1.2×10²¹ cm⁻³.", "undoped_gap_eV": 1.465, "gap_change_eV": 0.051, "conduction_edge": {"shift_eV": 0.024, "weight_kept_percent": 99, "on_the_dopant_percent": 1.1}, "valence_edge": {"shift_eV": -0.027, "weight_kept_percent": 89, "on_the_dopant_percent": 0.1}, "free_electrons": {"with_the_dopant": {"fermi_level_above_the_conduction_edge_eV": 1.152, "fermi_level_above_the_valence_edge_eV": 2.668, "absorption_edge's_rise_eV": 1.337, "optical_mass_in_electron_masses": 0.472, "unscreened_plasma_energy_eV": 1.85}, "undoped_in_a_uniform_background": {"gap_change_eV": -0.009, "fermi_level_above_the_conduction_edge_eV": 1.185, "absorption_edge's_rise_eV": 1.309, "optical_mass_in_electron_masses": 0.469, "unscreened_plasma_energy_eV": 1.86}, "undoped_with_rigid_bands": {"fermi_level_above_the_conduction_edge_eV": 1.181, "absorption_edge's_rise_eV": 1.315, "optical_mass_in_electron_masses": 0.469, "optical_mass_by_axis": {"across c": 0.475, "along c": 0.458}, "unscreened_plasma_energy_eV": 1.86, "states_at_the_fermi_level_per_eV_cm3": 2e+21}}, "band_at_the_fermi_surface": {"slope_over_the_undoped_band's": 0.99, "with_only_the_seven_nearest_put_down_to_the_array": 0.99, "with_the_array's_own_slowing": 0.99, "weight_kept_percent": 98, "on_the_dopant_percent": 1.1, "mostly_in_its_shell": "s", "on_the_replaced_atom_when_undoped_percent": 1.2}, "scattering_potential_for_electrons_eV_ang3": 19.0}, "agreement": "The methods agree on the number of free carriers. At the undoped lattice the gap narrows in HSE06, and widens in r²SCAN and LAK, and changes by no more than 0.01 eV in TASK. Against the rigid bands', the optical mass changes by no more than 8% in HSE06, r²SCAN, TASK and LAK."}, "run_times": ["PBEsol relaxation of a doped cell in VASP, 6 runs (72 atoms): 380 to 958 s each on 8 vCPUs (AMD EPYC).", "r²SCAN relaxation of a doped cell in VASP, 2 runs (72 atoms): 1,940 to 2,425 s each on 32 vCPUs (AMD EPYC).", "r²SCAN bands of the doped cell in VASP (72 atoms): 924 s on 32 vCPUs (Intel Xeon).", "r²SCAN stress of the doped cell in VASP (72 atoms): 1,802 s on 16 vCPUs (AMD EPYC).", "r²SCAN stress of the undoped cell in VASP (72 atoms): 1,327 s on 16 vCPUs (AMD EPYC).", "r²SCAN bands of the undoped cell in VASP (72 atoms): 397 s on 32 vCPUs (AMD EPYC).", "r²SCAN bands of the undoped cell with carriers in a uniform background in VASP (72 atoms): 631 s on 32 vCPUs (AMD EPYC).", "TASK bands of the doped cell in VASP (72 atoms): 1,040 s on 32 vCPUs (AMD EPYC).", "TASK bands of the undoped cell in VASP (72 atoms): 701 s on 32 vCPUs (AMD EPYC).", "TASK bands of the undoped cell with carriers in a uniform background in VASP (72 atoms): 795 s on 32 vCPUs (AMD EPYC).", "LAK bands of the doped cell in VASP (72 atoms): 919 s on 32 vCPUs (Intel Xeon).", "LAK bands of the undoped cell in VASP (72 atoms): 556 s on 32 vCPUs (AMD EPYC).", "LAK bands of the undoped cell with carriers in a uniform background in VASP (72 atoms): 616 s on 32 vCPUs (AMD EPYC).", "HSE06 bands of the doped cell in VASP (72 atoms): 3,444 s on 32 vCPUs (Intel Xeon).", "HSE06 bands of the undoped cell in VASP (72 atoms): 3,887 s on 32 vCPUs (Intel Xeon).", "HSE06 bands of the undoped cell with carriers in a uniform background in VASP (72 atoms): 5,022 s on 32 vCPUs (AMD EPYC)."]}